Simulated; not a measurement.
{"material": "Sc₂Pt on AlN(000-1)", "family": "contacts to nitride semiconductors", "design": {"semiconductor": "AlN", "face": "(000-1)", "contact": "Sc2Pt"}, "name": "Sc₂Pt on AlN(000-1)", "semiconductor": "AlN", "semiconductor_face": "(000-1)", "contact": "Sc2Pt", "contact_structure": "relaxed from COD 2106085", "contact_space_group": "Pnma", "spin": "none, so any magnetic order is left out", "terminating_element": null, "segregated_element": null, "method": "Periodic cells of alternating semiconductor and contact, each with two interfaces and its own orientation of the contact, which takes the strain. The learned potential PET-MAD chose each cell's endings and arrangement. Our DFT code then relaxed all but the semiconductor's middle in r²SCAN (PAW, 480 eV). A barrier joins r²SCAN's Fermi level to the bulk's HSE06 band edges through the electrostatic potential in that middle, with spin–orbit coupling in the valence edge. It is the named face's, and the interface energy is the mean of that face's and the opposite one's. The interface energy is against the bulk semiconductor and the strained contact, whose strain energy is the learned potential's, at the chemical potentials given, which are in the middle of any range that is left free, and against the pure element for any added atoms. That with no reservoir has each cell at the potentials that favour it least, of those that the two crystals allow. A relaxation has settled once its forces are under 0.12 eV/Å and the next step promises under 0.03 eV, or once they are under 0.35 eV/Å and two steps have gained under 0.03 eV.", "check_against_measurements": {"summary": "This method failed its comparison with measurements on such contacts. Against published electron barriers of 13 contacts on GaN and AlN, it was 1.16 eV off (root mean square), though studies of n-type and p-type layers differ by more than that among themselves. Within one study, the difference between two contacts was 1.00 eV off, which is worse than the 0.42 eV of predicting none. AlGaN₂, BN, most compounds and interface energies are unchecked. That comparison came before the search was made to favour stoichiometric faces, and a rerun of most of its cases was still worse than predicting none. The calculated gaps of GaN and AlN are 3.15 and 5.61 eV, against a measured 3.43 (Liu et al., MRS Proceedings) and 6.02 (Physical Review B 82, 075208, 2010). So these values are this method's, and aren't known to be a real contact's.", "properties": {}}, "notes": ["with one cell, the barrier is that of the arrangement found, and another search could give a different one", "on this polar face the barrier is rough, as the potential's slope in the semiconductor's middle is followed in a straight line to the face", "every interface is clean and at 0 K; the search lets the outer 3 to 4 Å of each crystal mix, which for a reactive metal can take up most or all of the contact, as that may be only 11 Å thick", "the search is short and can miss the lowest arrangement, and the barriers have no image lowering or band bending", "the k-mesh is shifted to leave out the zone's centre, so states at a band's very edge aren't sampled; a negative barrier means that the Fermi level lies in the band, and its size is rough", "VASP supplied the band edges' small steps from the k-mesh to the true extrema, and the spin–orbit shift", "in choosing the cells, any more or less N than a stoichiometric face has was priced at whichever end of the semiconductor's range of chemical potentials favours it least", "the search could add or remove outer atoms, so the element that meets the contact needn't be the one that usually ends this face"], "electron_barrier_eV": 1.91, "hole_barrier_eV": 3.69, "hse06_band_gap_eV": 5.61, "interface_energy_J_per_m2": 1.25, "interface_energy_with_no_reservoir_J_per_m2": 1.42, "values_are": "means over the cells", "cells_without_a_result": 0, "barrier_standard_error_eV": 0.27, "barrier_standard_error_is": "from the 0.27 eV by which such a contact's cells usually scatter", "chemical_potentials_against_the_elements_eV": {"Al": -1.63, "N": -1.63, "Sc": -0.81, "Pt": -1.61}, "cells": [{"contact_face": "(100)", "contact_strains_percent": [3.6, -1.8], "area_angstrom2": 75.2, "formula": "Al80N81Pt16Sc32", "electron_barrier_eV": 1.91, "hole_barrier_eV": 3.69, "interface_energy_J_per_m2": 1.25, "rough_electron_barrier_at_the_opposite_face_eV": 2.98, "k_mesh": [4, 4, 1], "largest_force_eV_per_angstrom": 0.086, "relaxation_settled": true, "thickest_mixed_layer_angstrom": 0.0, "contact_atoms": 48, "contact_atoms_over_3.6_angstrom_from_the_semiconductors": 31, "structure_from_the_learned_potential": {"lattice_angstrom": [[9.318, 0.0, 0.0], [4.659, 8.069, 0.0], [-3.341, -3.067, 35.625]], "species": ["Sc", "Sc", "Sc", "Sc", "Sc", "Sc", "Sc", "Sc", "Sc", "Pt", "Pt", "Pt", "Pt", "Sc", "Al", "Al", "Al", "Al", "Al", "Al", "Al", "Al", "N", "N", "N", "N", "N", "N", "N", "N", "N", "Al", "Al", "Al", "Al", "Al", "Al", "Al", "Al", "Al", "N", "N", "N", "N", "N", "N", "N", "N", "N", "Al", "Al", "Al", "Al", "Al", "Al", "Al", "Al", "Al", "N", "N", "N", "N", "N", "N", "N", "N", "N", "Al", "Al", "Al", "Al", "Al", "Al", "Al", "Al", "Al", "N", "N", "N", "N", "N", "N", "N", "N", "N", "Al", "Al", "Al", "Al", "Al", "Al", "Al", "Al", "Al", "N", "N", "N", "N", "N", "N", "N", "N", "N", "Al", "Al", "Al", "Al", "Al", "Al", "Al", "Al", "Al", "N", "N", "N", "N", "N", "N", "N", "N", "N", "Al", "Al", "Al", "Al", "Al", "Al", "Al", "Al", "Al", "N", "N", "N", "N", "N", "N", "N", "N", "N", "Al", "Al", "Al", "Al", "Al", "Al", "Al", "Al", "Al", "N", "N", "N", "N", "N", "N", "N", "N", "N", "Al", "Al", "Al", "Al", "Al", "Al", "Al", "Al", "Al", "N", "N", "N", "N", "N", "N", "N", "N", "N", "Sc", "Sc", "Sc", "Sc", "Sc", "Sc", "Pt", "Pt", "Pt", "Pt", "Sc", "Sc", "Sc", "Sc", "Sc", "Sc", "Sc", "Sc", "Pt", "Pt", "Pt", "Pt", "Sc", "Sc", "Sc", "Sc", "Sc", "Sc", "Sc", "Sc", "Pt", "Pt", "Pt", "Pt"], "cartesian_positions_angstrom": [[7.757, 5.683, -15.295], [12.419, 5.606, -15.071], [3.086, 0.734, -14.05], [7.764, 0.844, -13.692], [9.539, 3.759, -13.657], [5.982, 3.763, -13.664], [5.502, 6.916, -13.154], [10.0, 6.931, -13.196], [3.106, 3.394, -12.562], [12.398, 6.142, -12.592], [7.762, 5.529, -12.55], [0.901, 1.525, -12.507], [5.299, 1.529, -12.521], [7.767, 2.726, -10.662], [9.331, 0.054, -10.301], [6.202, 0.045, -10.308], [7.766, 8.06, -10.27], [6.276, 5.388, -10.279], [9.262, 5.39, -10.284], [10.788, 2.606, -10.218], [4.744, 2.603, -10.221], [12.426, 5.424, -10.202], [3.108, 3.544, -9.869], [4.706, 6.305, -9.722], [10.83, 6.302, -9.715], [7.763, 0.855, -9.688], [6.174, 3.632, -9.646], [9.357, 3.634, -9.646], [1.576, 0.848, -9.585], [4.64, 0.845, -9.589], [7.768, 6.309, -9.59], [3.106, 3.567, -7.797], [7.764, 0.905, -7.777], [4.683, 6.291, -7.771], [10.848, 6.29, -7.769], [9.305, 3.594, -7.755], [6.225, 3.592, -7.756], [1.56, 0.877, -7.693], [4.653, 0.876, -7.696], [7.766, 6.287, -7.694], [3.107, 5.371, -7.263], [1.56, 2.695, -7.199], [4.652, 2.694, -7.2], [7.765, 2.687, -7.171], [13.966, 8.067, -7.169], [10.882, 8.066, -7.167], [6.209, 5.381, -7.164], [9.322, 5.381, -7.162], [3.107, -0.002, -7.118], [-0.008, -0.002, -5.262], [10.873, 2.695, -5.272], [12.425, 5.377, -5.296], [7.766, 8.069, -5.231], [4.658, 2.695, -5.273], [6.208, 5.378, -5.259], [10.879, 8.068, -5.261], [7.766, 2.688, -5.265], [9.323, 5.378, -5.258], [7.765, 0.897, -4.68], [9.32, 3.584, -4.688], [10.879, 6.272, -4.693], [1.547, 0.901, -4.686], [3.106, 3.591, -4.699], [4.651, 6.272, -4.694], [4.665, 0.901, -4.686], [6.21, 3.584, -4.688], [7.765, 6.27, -4.678], [7.765, 0.897, -2.781], [9.318, 3.586, -2.781], [10.871, 6.276, -2.781], [1.553, 0.897, -2.781], [3.106, 3.586, -2.781], [4.659, 6.276, -2.781], [4.659, 0.897, -2.781], [6.212, 3.586, -2.781], [7.765, 6.276, -2.781], [0.0, 0.0, -2.193], [10.871, 2.69, -2.193], [12.424, 5.38, -2.193], [7.765, 8.069, -2.193], [4.659, 2.69, -2.193], [6.212, 5.38, -2.193], [10.871, 8.069, -2.193], [7.765, 2.69, -2.193], [9.318, 5.38, -2.193], [0.0, 0.0, -0.294], [10.871, 2.69, -0.294], [12.424, 5.38, -0.294], [7.765, 8.069, -0.294], [4.659, 2.69, -0.294], [6.212, 5.38, -0.294], [10.871, 8.069, -0.294], [7.765, 2.69, -0.294], [9.318, 5.38, -0.294], [7.765, 0.897, 0.294], [9.318, 3.586, 0.294], [10.871, 6.276, 0.294], [1.553, 0.897, 0.294], [3.106, 3.586, 0.294], [4.659, 6.276, 0.294], [4.659, 0.897, 0.294], [6.212, 3.586, 0.294], [7.765, 6.276, 0.294], [7.765, 0.897, 2.193], [9.318, 3.586, 2.193], [10.871, 6.276, 2.193], [1.553, 0.897, 2.193], [3.106, 3.586, 2.193], [4.659, 6.276, 2.193], [4.659, 0.897, 2.193], [6.212, 3.586, 2.193], [7.765, 6.276, 2.193], [0.0, 0.0, 2.781], [10.871, 2.69, 2.781], [12.424, 5.38, 2.781], [7.765, 8.069, 2.781], [4.659, 2.69, 2.781], [6.212, 5.38, 2.781], [10.871, 8.069, 2.781], [7.765, 2.69, 2.781], [9.318, 5.38, 2.781], [0.002, 0.002, 4.676], [10.87, 2.685, 4.671], [12.43, 5.38, 4.666], [7.758, 8.072, 4.666], [4.654, 2.689, 4.667], [6.209, 5.384, 4.665], [10.877, 8.072, 4.666], [7.77, 2.686, 4.668], [9.322, 5.379, 4.666], [7.77, 0.894, 5.302], [9.322, 3.584, 5.286], [10.88, 6.277, 5.271], [1.549, 0.896, 5.319], [3.096, 3.588, 5.288], [4.658, 6.282, 5.305], [4.656, 0.89, 5.272], [6.212, 3.587, 5.26], [7.764, 6.278, 5.271], [6.214, 3.584, 7.124], [10.891, 6.284, 7.139], [7.763, 6.282, 7.137], [4.655, 0.885, 7.142], [9.32, 3.583, 7.163], [3.09, 3.586, 7.166], [7.769, 0.895, 7.192], [4.659, 6.289, 7.191], [1.543, 0.891, 7.214], [4.656, 2.687, 7.716], [9.33, 5.399, 7.731], [10.861, 8.063, 7.777], [7.758, 2.701, 7.768], [6.22, 5.372, 7.763], [3.11, 5.378, 7.815], [10.863, 2.687, 7.844], [7.77, 8.057, 7.807], [13.972, 8.069, 7.886], [4.664, 2.668, 9.555], [9.381, 5.433, 9.567], [10.844, 8.059, 9.651], [6.251, 5.336, 9.614], [7.763, 2.723, 9.638], [12.415, 5.375, 9.69], [10.812, 2.735, 9.735], [7.833, 8.024, 9.679], [9.253, 0.03, 9.803], [9.262, 3.676, 10.278], [4.662, 0.955, 10.323], [6.16, 3.56, 10.328], [7.669, 0.957, 10.316], [10.89, 6.285, 10.346], [3.157, 3.543, 10.354], [7.762, 6.223, 10.35], [4.73, 6.215, 10.415], [1.617, 0.848, 10.457], [6.38, 1.67, 11.958], [4.672, 4.445, 11.894], [3.015, 1.793, 11.915], [8.468, 4.805, 11.967], [6.215, 7.14, 12.022], [11.297, 6.483, 12.525], [9.022, 7.933, 13.531], [6.694, 3.833, 13.669], [11.5, 3.948, 13.593], [13.556, 7.882, 13.649], [9.136, 2.463, 14.136], [4.431, 2.44, 14.478], [9.02, 5.734, 14.988], [4.463, 5.668, 14.95], [2.042, 0.297, 15.073], [6.759, 0.421, 15.154], [6.784, 3.754, 16.288], [11.388, 3.781, 16.163], [6.742, 6.398, 16.868], [11.396, 6.405, 16.844], [9.092, 2.387, 16.829], [4.418, 2.441, 17.086], [13.735, 7.791, 17.387], [9.068, 7.835, 17.374], [4.378, 4.812, 18.248], [9.113, 4.676, 18.299], [1.99, 1.641, 18.435], [6.856, 1.598, 18.478], [6.754, 6.604, 19.592], [11.387, 6.609, 19.58], [6.729, 3.93, 19.732], [11.414, 3.93, 19.789], [13.72, 7.976, 20.13], [9.078, 7.946, 20.045]]}, "structure_relaxed_in_r2scan": {"lattice_angstrom": [[9.318, 0.0, 0.0], [4.659, 8.069, 0.0], [-3.395, -2.885, 35.516]], "species": ["Sc", "Sc", "Sc", "Sc", "Sc", "Sc", "Sc", "Sc", "Sc", "Pt", "Pt", "Pt", "Pt", "Sc", "Al", "Al", "Al", "Al", "Al", "Al", "Al", "Al", "N", "N", "N", "N", "N", "N", "N", "N", "N", "Al", "Al", "Al", "Al", "Al", "Al", "Al", "Al", "Al", "N", "N", "N", "N", "N", "N", "N", "N", "N", "Al", "Al", "Al", "Al", "Al", "Al", "Al", "Al", "Al", "N", "N", "N", "N", "N", "N", "N", "N", "N", "Al", "Al", "Al", "Al", "Al", "Al", "Al", "Al", "Al", "N", "N", "N", "N", "N", "N", "N", "N", "N", "Al", "Al", "Al", "Al", "Al", "Al", "Al", "Al", "Al", "N", "N", "N", "N", "N", "N", "N", "N", "N", "Al", "Al", "Al", "Al", "Al", "Al", "Al", "Al", "Al", "N", "N", "N", "N", "N", "N", "N", "N", "N", "Al", "Al", "Al", "Al", "Al", "Al", "Al", "Al", "Al", "N", "N", "N", "N", "N", "N", "N", "N", "N", "Al", "Al", "Al", "Al", "Al", "Al", "Al", "Al", "Al", "N", "N", "N", "N", "N", "N", "N", "N", "N", "Al", "Al", "Al", "Al", "Al", "Al", "Al", "Al", "Al", "N", "N", "N", "N", "N", "N", "N", "N", "N", "Sc", "Sc", "Sc", "Sc", "Sc", "Sc", "Pt", "Pt", "Pt", "Pt", "Sc", "Sc", "Sc", "Sc", "Sc", "Sc", "Sc", "Sc", "Pt", "Pt", "Pt", "Pt", "Sc", "Sc", "Sc", "Sc", "Sc", "Sc", "Sc", "Sc", "Pt", "Pt", "Pt", "Pt"], "cartesian_positions_angstrom": [[7.769, 5.608, -15.312], [12.416, 5.566, -15.077], [3.078, 0.62, -14.032], [7.766, 0.87, -13.627], [9.504, 3.708, -13.604], [6.012, 3.721, -13.606], [5.474, 6.861, -13.19], [10.031, 6.889, -13.272], [3.099, 3.367, -12.643], [12.392, 6.153, -12.579], [7.768, 5.543, -12.546], [0.919, 1.472, -12.516], [5.272, 1.479, -12.538], [7.762, 2.725, -10.619], [9.333, 0.052, -10.332], [6.194, 0.045, -10.342], [7.76, 8.073, -10.23], [6.257, 5.386, -10.318], [9.281, 5.392, -10.317], [10.791, 2.606, -10.264], [4.74, 2.609, -10.273], [12.427, 5.405, -10.214], [3.105, 3.541, -9.829], [4.696, 6.302, -9.717], [10.84, 6.301, -9.713], [7.761, 0.847, -9.685], [6.163, 3.635, -9.642], [9.365, 3.638, -9.646], [1.57, 0.856, -9.576], [4.64, 0.854, -9.587], [7.768, 6.305, -9.613], [3.105, 3.564, -7.826], [7.763, 0.899, -7.796], [4.681, 6.291, -7.793], [10.851, 6.291, -7.792], [9.312, 3.596, -7.773], [6.217, 3.594, -7.772], [1.555, 0.88, -7.708], [4.656, 0.88, -7.716], [7.765, 6.283, -7.728], [3.107, 5.372, -7.246], [1.56, 2.695, -7.183], [4.65, 2.693, -7.184], [7.765, 2.688, -7.174], [13.964, 8.066, -7.159], [10.88, 8.066, -7.159], [6.21, 5.385, -7.159], [9.32, 5.385, -7.159], [3.106, -0.005, -7.115], [-0.009, -0.002, -5.269], [10.873, 2.697, -5.28], [12.424, 5.374, -5.308], [7.765, 8.067, -5.241], [4.657, 2.695, -5.28], [6.208, 5.379, -5.269], [10.878, 8.068, -5.269], [7.764, 2.688, -5.279], [9.322, 5.378, -5.268], [7.765, 0.899, -4.67], [9.318, 3.584, -4.677], [10.879, 6.272, -4.683], [1.547, 0.902, -4.676], [3.106, 3.591, -4.684], [4.65, 6.271, -4.683], [4.664, 0.901, -4.675], [6.211, 3.584, -4.678], [7.765, 6.27, -4.668], [7.765, 0.897, -2.781], [9.318, 3.586, -2.781], [10.871, 6.276, -2.781], [1.553, 0.897, -2.781], [3.106, 3.586, -2.781], [4.659, 6.276, -2.781], [4.659, 0.897, -2.781], [6.212, 3.586, -2.781], [7.765, 6.276, -2.781], [0.0, 0.0, -2.193], [10.871, 2.69, -2.193], [12.424, 5.38, -2.193], [7.765, 8.069, -2.193], [4.659, 2.69, -2.193], [6.212, 5.38, -2.193], [10.871, 8.069, -2.193], [7.765, 2.69, -2.193], [9.318, 5.38, -2.193], [0.0, 0.0, -0.294], [10.871, 2.69, -0.294], [12.424, 5.38, -0.294], [7.765, 8.069, -0.294], [4.659, 2.69, -0.294], [6.212, 5.38, -0.294], [10.871, 8.069, -0.294], [7.765, 2.69, -0.294], [9.318, 5.38, -0.294], [7.765, 0.897, 0.294], [9.318, 3.586, 0.294], [10.871, 6.276, 0.294], [1.553, 0.897, 0.294], [3.106, 3.586, 0.294], [4.659, 6.276, 0.294], [4.659, 0.897, 0.294], [6.212, 3.586, 0.294], [7.765, 6.276, 0.294], [7.765, 0.897, 2.193], [9.318, 3.586, 2.193], [10.871, 6.276, 2.193], [1.553, 0.897, 2.193], [3.106, 3.586, 2.193], [4.659, 6.276, 2.193], [4.659, 0.897, 2.193], [6.212, 3.586, 2.193], [7.765, 6.276, 2.193], [0.0, 0.0, 2.781], [10.871, 2.69, 2.781], [12.424, 5.38, 2.781], [7.765, 8.069, 2.781], [4.659, 2.69, 2.781], [6.212, 5.38, 2.781], [10.871, 8.069, 2.781], [7.765, 2.69, 2.781], [9.318, 5.38, 2.781], [0.001, 0.002, 4.685], [10.868, 2.684, 4.681], [12.43, 5.379, 4.676], [7.758, 8.071, 4.676], [4.654, 2.689, 4.678], [6.207, 5.382, 4.675], [10.876, 8.072, 4.676], [7.77, 2.684, 4.679], [9.322, 5.379, 4.677], [7.769, 0.893, 5.29], [9.322, 3.585, 5.273], [10.882, 6.276, 5.257], [1.55, 0.894, 5.304], [3.098, 3.587, 5.277], [4.658, 6.282, 5.292], [4.656, 0.892, 5.262], [6.213, 3.586, 5.25], [7.763, 6.277, 5.259], [6.213, 3.581, 7.134], [10.894, 6.284, 7.14], [7.761, 6.281, 7.143], [4.654, 0.884, 7.152], [9.322, 3.58, 7.168], [3.092, 3.584, 7.175], [7.771, 0.895, 7.2], [4.662, 6.287, 7.198], [1.543, 0.889, 7.219], [4.657, 2.686, 7.705], [9.332, 5.398, 7.694], [10.862, 8.062, 7.746], [7.759, 2.702, 7.742], [6.22, 5.367, 7.74], [3.111, 5.377, 7.784], [10.865, 2.687, 7.81], [7.769, 8.056, 7.779], [13.972, 8.067, 7.852], [4.665, 2.661, 9.572], [9.38, 5.433, 9.543], [10.847, 8.067, 9.642], [6.247, 5.332, 9.616], [7.764, 2.719, 9.637], [12.425, 5.374, 9.683], [10.816, 2.726, 9.725], [7.821, 8.025, 9.677], [9.264, 0.024, 9.802], [9.27, 3.677, 10.227], [4.664, 0.937, 10.277], [6.167, 3.552, 10.289], [7.677, 0.951, 10.269], [10.889, 6.287, 10.292], [3.15, 3.548, 10.302], [7.771, 6.216, 10.29], [4.728, 6.216, 10.354], [1.614, 0.856, 10.391], [6.398, 1.701, 11.997], [4.658, 4.407, 11.934], [3.005, 1.806, 11.941], [8.521, 4.828, 11.953], [6.233, 7.098, 12.071], [11.271, 6.517, 12.469], [8.937, 7.9, 13.408], [6.679, 3.904, 13.62], [11.472, 4.0, 13.505], [13.53, 7.91, 13.607], [9.105, 2.472, 14.086], [4.433, 2.466, 14.459], [8.987, 5.757, 14.917], [4.459, 5.716, 14.902], [2.042, 0.266, 15.026], [6.722, 0.383, 15.106], [6.744, 3.758, 16.218], [11.374, 3.79, 16.061], [6.726, 6.39, 16.846], [11.372, 6.393, 16.792], [9.083, 2.412, 16.736], [4.389, 2.48, 17.113], [13.715, 7.822, 17.328], [9.044, 7.853, 17.294], [4.319, 4.941, 18.153], [9.085, 4.745, 18.14], [1.936, 1.68, 18.376], [6.845, 1.605, 18.419], [6.713, 6.696, 19.585], [11.34, 6.692, 19.559], [6.672, 4.008, 19.565], [11.371, 4.006, 19.676], [13.673, 8.079, 20.052], [9.032, 8.091, 19.939]]}}], "notes_on_the_results": {"notes": ["the search could add or remove atoms at the chemical potentials given, as if from a reservoir, and the interface energy includes what that gained; had the two crystals been their only source, with pure elements left over, the same cells would give 1.42 J/m², or less if those elements reacted in turn"]}, "run_times": ["structure search with the learned potential PET-MAD (209 atoms): 868 s on 16 vCPUs (Intel Xeon).", "r²SCAN relaxation in our DFT code (209 atoms): 1,186 s on 16 vCPUs (Intel Xeon).", "r²SCAN single point in our DFT code (209 atoms): 1,625 s on 16 vCPUs (Intel Xeon)."]}